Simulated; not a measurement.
{"series": "Ions by the loss of OH from IrFₙ(OH), in the gas", "what_changes": "the number of F ligands, n", "about": "These values are gathered from the members' own records, and the series may have further members that aren't given here. A pair of members is compared in the methods that have both. The methods disagree on it if two put it in opposite orders, each by more than any stated margin, and it's otherwise too close to tell if one is within that margin. Signs are counted likewise. A percentage is null where the mean size is within the margin. Agreement between methods doesn't show that they're right.", "quantities": [{"quantity": "the threshold at 0 K of dissociative attachment, with the electron on what is lost, in eV", "methods_and_checks": ["A threshold is the least energy that an electron has to bring for the parts at rest, with no barrier or resonance calculated, and a negative one means that the step gives out energy. Single points in PySCF, in a triple-zeta basis with diffuse functions (quadruple zeta for CCSD(T)), on ωB97X-D3(BJ) structures, with a shared spin–orbit shift and, unless the value is vertical, zero-point energy. A member may never have been made. Each ion has the lowest form that any start reached. Other isomers weren't searched for, and may lie lower. Thresholds of attachment aren't checked against measurements."], "members": [{"member": "e⁻ + Ir(OH) → Ir + OH⁻", "ωB97M-V": 1.65, "PBE0-D3(BJ)": 1.64, "r²SCAN-D4": 1.88, "B2GP-PLYP-D3(BJ)": 1.57, "CCSD(T)": 1.58}, {"member": "e⁻ + IrF2(OH) → IrF2 + OH⁻", "ωB97M-V": 0.73, "PBE0-D3(BJ)": 1.01, "r²SCAN-D4": 1.46, "B2GP-PLYP-D3(BJ)": 0.86, "CCSD(T)": 0.83}, {"member": "e⁻ + IrF3(OH) → IrF3 + OH⁻", "ωB97M-V": 1.43, "PBE0-D3(BJ)": 1.69, "r²SCAN-D4": 1.96, "B2GP-PLYP-D3(BJ)": 1.51, "CCSD(T)": 1.44}], "agreement": {"margin": 0.05, "all methods": {"on_each_member's_sign": {"agree": 3, "disagree": 0}, "on_each_pair's_order": {"agree": 2, "disagree": 1}}, "PBE0-D3(BJ) against ωB97M-V": {"on_each_member's_sign": {"agree": 3, "disagree": 0}, "on_each_pair's_order": {"agree": 2, "disagree": 0, "too_close_to_tell": 1}, "mean_difference": 0.177, "mean_absolute_difference_as_percent_of_the_mean_size": 14.4, "mean_absolute_difference_in_changes_between_members_as_percent_of_their_mean_size": 31.5}, "r²SCAN-D4 against ωB97M-V": {"on_each_member's_sign": {"agree": 3, "disagree": 0}, "on_each_pair's_order": {"agree": 2, "disagree": 1}, "mean_difference": 0.497, "mean_absolute_difference_as_percent_of_the_mean_size": 39.1, "mean_absolute_difference_in_changes_between_members_as_percent_of_their_mean_size": 54.3}, "B2GP-PLYP-D3(BJ) against ωB97M-V": {"on_each_member's_sign": {"agree": 3, "disagree": 0}, "on_each_pair's_order": {"agree": 3, "disagree": 0}, "mean_difference": 0.0433, "mean_absolute_difference_as_percent_of_the_mean_size": 7.6, "mean_absolute_difference_in_changes_between_members_as_percent_of_their_mean_size": 22.8}, "CCSD(T) against ωB97M-V": {"on_each_member's_sign": {"agree": 3, "disagree": 0}, "on_each_pair's_order": {"agree": 3, "disagree": 0}, "mean_difference": 0.0133, "mean_absolute_difference_as_percent_of_the_mean_size": 4.7, "mean_absolute_difference_in_changes_between_members_as_percent_of_their_mean_size": 18.5}}}, {"quantity": "the threshold at 0 K of dissociative ionisation, in eV", "methods_and_checks": ["A threshold is the least energy that an electron has to bring for the parts at rest, with no barrier or resonance calculated, and a negative one means that the step gives out energy. Single points in PySCF, in a triple-zeta basis with diffuse functions (quadruple zeta for CCSD(T)), on ωB97X-D3(BJ) structures, with a shared spin–orbit shift and, unless the value is vertical, zero-point energy. A member may never have been made. Each ion has the lowest form that any start reached. Other isomers weren't searched for, and may lie lower. The check that follows covers only the members that are marked as within it. On 16 measured thresholds of dissociative ionisation (of halomethanes, three hydrides and three carbonyls), ωB97M-V is off by a mean of 0.25 eV (2.1%), which passes the limit of 3% that was set beforehand, as do its trends."], "members": [{"member": "e⁻ + Ir(OH) → Ir⁺ + OH + 2 e⁻", "note": "The methods disagree on the spin of Ir⁺: the triplet is lower in ωB97M-V, by up to 0.13 eV. The relaxed Ir⁺ is taken as the quintet in every method.", "ωB97M-V": 12.22, "PBE0-D3(BJ)": 12.08, "r²SCAN-D4": 12.34, "B2GP-PLYP-D3(BJ)": 12.12, "CCSD(T)": 12.02}, {"member": "e⁻ + IrF2(OH) → IrF2⁺ + OH + 2 e⁻", "ωB97M-V": 13.14, "PBE0-D3(BJ)": 13.05, "r²SCAN-D4": 13.18, "B2GP-PLYP-D3(BJ)": 13.16, "CCSD(T)": 13.13}, {"member": "e⁻ + IrF3(OH) → IrF3⁺ + OH + 2 e⁻", "note": "The methods disagree on the spin of IrF3⁺: the quartet is lower in PBE0-D3(BJ) and r²SCAN-D4, by up to 0.18 eV. The relaxed IrF3⁺ is taken as the doublet in every method. The spin–orbit shift, which is only rough for a transition metal's ions, is 0.40 eV for this value.", "ωB97M-V": 13.97, "PBE0-D3(BJ)": 14.01, "r²SCAN-D4": 14.21, "B2GP-PLYP-D3(BJ)": 13.99, "CCSD(T)": 14.05}], "agreement": {"margin": 0.05, "all methods": {"on_each_member's_sign": {"agree": 3, "disagree": 0}, "on_each_pair's_order": {"agree": 3, "disagree": 0}}, "PBE0-D3(BJ) against ωB97M-V": {"on_each_member's_sign": {"agree": 3, "disagree": 0}, "on_each_pair's_order": {"agree": 3, "disagree": 0}, "mean_difference": -0.0633, "mean_absolute_difference_as_percent_of_the_mean_size": 0.7, "mean_absolute_difference_in_changes_between_members_as_percent_of_their_mean_size": 10.3}, "r²SCAN-D4 against ωB97M-V": {"on_each_member's_sign": {"agree": 3, "disagree": 0}, "on_each_pair's_order": {"agree": 3, "disagree": 0}, "mean_difference": 0.133, "mean_absolute_difference_as_percent_of_the_mean_size": 1.0, "mean_absolute_difference_in_changes_between_members_as_percent_of_their_mean_size": 11.4}, "B2GP-PLYP-D3(BJ) against ωB97M-V": {"on_each_member's_sign": {"agree": 3, "disagree": 0}, "on_each_pair's_order": {"agree": 3, "disagree": 0}, "mean_difference": -0.02, "mean_absolute_difference_as_percent_of_the_mean_size": 0.4, "mean_absolute_difference_in_changes_between_members_as_percent_of_their_mean_size": 6.9}, "CCSD(T) against ωB97M-V": {"on_each_member's_sign": {"agree": 3, "disagree": 0}, "on_each_pair's_order": {"agree": 3, "disagree": 0}, "mean_difference": -0.0433, "mean_absolute_difference_as_percent_of_the_mean_size": 0.7, "mean_absolute_difference_in_changes_between_members_as_percent_of_their_mean_size": 16.0}}}, {"quantity": "the threshold at 0 K of dissociative attachment, with the electron on what remains, in eV", "methods_and_checks": ["A threshold is the least energy that an electron has to bring for the parts at rest, with no barrier or resonance calculated, and a negative one means that the step gives out energy. Single points in PySCF, in a triple-zeta basis with diffuse functions (quadruple zeta for CCSD(T)), on ωB97X-D3(BJ) structures, with a shared spin–orbit shift and, unless the value is vertical, zero-point energy. A member may never have been made. Each ion has the lowest form that any start reached. Other isomers weren't searched for, and may lie lower. Thresholds of attachment aren't checked against measurements."], "members": [{"member": "e⁻ + Ir(OH) → Ir⁻ + OH", "ωB97M-V": 1.96, "PBE0-D3(BJ)": 1.81, "r²SCAN-D4": 1.91, "B2GP-PLYP-D3(BJ)": 1.81, "CCSD(T)": 1.7}, {"member": "e⁻ + IrF2(OH) → IrF2⁻ + OH", "ωB97M-V": -0.06, "PBE0-D3(BJ)": 0.04, "r²SCAN-D4": 0.27, "B2GP-PLYP-D3(BJ)": -0.12, "CCSD(T)": -0.17}, {"member": "e⁻ + IrF3(OH) → IrF3⁻ + OH", "note": "The doublet of IrF3⁻ lies too close to its quartet to be sure of its spin.", "ωB97M-V": 0.19, "PBE0-D3(BJ)": 0.44, "r²SCAN-D4": 0.81, "B2GP-PLYP-D3(BJ)": 0.3, "CCSD(T)": 0.21}], "agreement": {"margin": 0.05, "all methods": {"on_each_member's_sign": {"agree": 2, "disagree": 1}, "on_each_pair's_order": {"agree": 3, "disagree": 0}}, "PBE0-D3(BJ) against ωB97M-V": {"on_each_member's_sign": {"agree": 2, "disagree": 0, "too_close_to_tell": 1}, "on_each_pair's_order": {"agree": 3, "disagree": 0}, "mean_difference": 0.0667, "mean_absolute_difference_as_percent_of_the_mean_size": 22.6, "mean_absolute_difference_in_changes_between_members_as_percent_of_their_mean_size": 19.8}, "r²SCAN-D4 against ωB97M-V": {"on_each_member's_sign": {"agree": 2, "disagree": 1}, "on_each_pair's_order": {"agree": 3, "disagree": 0}, "mean_difference": 0.3, "mean_absolute_difference_as_percent_of_the_mean_size": 45.2, "mean_absolute_difference_in_changes_between_members_as_percent_of_their_mean_size": 33.2}, "B2GP-PLYP-D3(BJ) against ωB97M-V": {"on_each_member's_sign": {"agree": 3, "disagree": 0}, "on_each_pair's_order": {"agree": 3, "disagree": 0}, "mean_difference": -0.0333, "mean_absolute_difference_as_percent_of_the_mean_size": 14.5, "mean_absolute_difference_in_changes_between_members_as_percent_of_their_mean_size": 12.9}, "CCSD(T) against ωB97M-V": {"on_each_member's_sign": {"agree": 3, "disagree": 0}, "on_each_pair's_order": {"agree": 3, "disagree": 0}, "mean_difference": -0.117, "mean_absolute_difference_as_percent_of_the_mean_size": 17.6, "mean_absolute_difference_in_changes_between_members_as_percent_of_their_mean_size": 13.9}}}]}